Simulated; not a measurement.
{"formula": "K2BiSbS4", "space_group": "P2/m", "property": "refractive index and optical absorption", "method": {"name": "r²SCAN with spin–orbit coupling, by independent particles, with the shift that would give HSE06's gap without the coupling, and without excitons, local fields or phonons", "program": "dft", "known_error": "In our tests it missed 15 measured gaps of compounds of Tl, Pb or Bi by 0.4 eV on average, mostly too low, and eight refractive indices were 4% too high."}, "notes": ["Each transition is smeared by 0.1 eV, which limits how well an onset is placed.", "The remaining notes are on the crystal's structure and ground state.", "Without spin–orbit coupling, the gap in r²SCAN+rVV10 of a compound of Pb, Bi or Po can be far wider than the real one, as it is in PbTe and Bi₂Te₃.", "With spin–orbit coupling a gap in r²SCAN+rVV10 is usually too narrow, so it needn't be nearer the real one than the gap without."], "caution": "Some of these results are doubtful; see the notes after them.", "values": {"refractive_index_at_long_wavelengths": 2.88, "electronic_permittivity": 8.32, "refractive_index_at_589_nm": 3.52, "refractive_index_at_589_nm_by_polarisation": {"perpendicular to the ab plane": 3.05, "along b": 3.71, "along a": 3.75}, "birefringence_at_long_wavelengths": 0.317, "birefringence_at_589_nm": 0.7, "abbe_number": null, "onset_of_direct_absorption_at_1_per_μm_eV": 1.91, "onset_above_band_gap_eV": 0.57, "onset_of_direct_absorption_at_10_per_μm_eV": 2.61, "direct_absorption_at_589_nm_per_μm": 4.7, "efficiency_of_an_ideal_solar_cell_0.5_μm_thick_by_direct_absorption_percent": 16.6}, "structure": {"cell": {"a": 7.036, "b": 4.063, "c": 7.709, "beta": 107.74}, "sites": [["K", "1a", 0, 0, 0], ["K", "1e", 0.5, 0.5, 0], ["Bi", "1f", 0, 0.5, 0.5], ["Sb", "1g", 0.5, 0, 0.5], ["S", "2m", 0.2429, 0, 0.7129], ["S", "2n", 0.2683, 0.5, 0.2897]], "relaxed_in": "r²SCAN+rVV10", "starting_structure": "a calculated one from the Alexandria database"}, "ground_state": {"method": "r²SCAN+rVV10", "program": "dft", "energy_above_hull_meV_per_atom": 33, "magnetic_order": "none"}, "notes_on_the_results": {"notes": ["Every transition is moved up by 0.36 eV, which without the coupling would make the least direct gap 2.07 eV, as in HSE06. The coupling narrows r²SCAN's least direct gap by 0.30 eV, to 1.41 eV, which the shift makes 1.78 eV. It narrows r²SCAN's band gap by 0.29 eV, and the same change turns the 1.63 eV in HSE06 into 1.35 eV.", "The absorption at 589 nm is rough: near that height above the edge, a sum on this k-mesh without the coupling is up to 50% off the converged absorption. The absorption that is given below without the coupling is the converged one.", "The polarisations' onsets lie close together: their spread, from where one reaches 1 per μm to where all do, is 0.07 eV.", "Up to 9 eV, the mean ε₂, smoothed by 0.1 eV, has peaks of 14 at 3.9 eV and 2.9 at 7.8 eV.", "Light of 589 nm lies above the direct gap, so the index there is the real part of a complex one, which we haven't tested and which can change fast with the wavelength. The mean index rises by 0.2723 from 656 to 486 nm, for an Abbe number of 9.2, which doesn't count, since the crystal absorbs at or near those wavelengths.", "Sunlight (AM1.5G) offers 34.8 mA/cm² above the band gap of 1.35 eV, of which a film 500 nm thick on a mirror, with no reflection at its front, absorbs 17.5 by direct transitions. With only the radiative loss of a perfect absorber with that gap, a film's efficiency would be 16.6%. With so indirect a gap a real film also absorbs with a phonon's help, as silicon does, and could be far more efficient.", "Without the coupling, by the same functional and shift, absorption would reach 1 per μm at 2.31 eV, which is 0.68 eV above its band gap of 1.63 eV; the spread between polarisations would be 0.24 eV; at 589 nm the absorption would be 0.19 per μm and the index 3.21; a film's efficiency would be 12.0%."]}, "run_times": {"this_property": ["r²SCAN single point, 2 runs (8 atoms): 8 s (48 k-points) and 16 s (200 k-points) on 4 vCPUs (Intel Xeon).", "r²SCAN single point with band energies, 3 runs (8 atoms, 48 k-points): from 7 s (bands at 15 k-points) to 16 s (bands at 112 k-points) on 4 vCPUs (Intel Xeon), summing to 38 s.", "HSE06 single point with band energies (8 atoms, 72 k-points, bands at 7 k-points): 20 s on 16 vCPUs (Intel Xeon).", "r²SCAN+SOC single point with band energies (8 atoms, 48 k-points, with a search for the band edges over many further k-points): 11 s on 16 vCPUs (Intel Xeon).", "r²SCAN+SOC single point with independent-particle optics (8 atoms, 80 k-points, 2,160-point k-mesh for the optics, 150 bands): 5.3 min on 16 vCPUs (Intel Xeon).", "r²SCAN single point with independent-particle optics (8 atoms, 80 k-points, 2,160-point k-mesh for the optics, 75 bands): 47 s on 16 vCPUs (Intel Xeon).", "r²SCAN single point with independent-particle optics (8 atoms, 80 k-points, 75 bands, k·p interpolation between the k-points): 42 s on 4 vCPUs (Intel Xeon).", "Together these used 1.9 vCPU-hours."]}}